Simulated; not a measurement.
{"formula": "MgAg", "space_group": "Pm-3m", "property": "surface energy and work function", "of": {"face": "(1 1 0)", "termination": "MgAg, with MgAg at 2.34 Å beneath it as cut"}, "method": {"name": "r²SCAN on a slab", "program": "dft", "known_error": "In our r²SCAN tests, work functions were 0.2 eV too low on average and up to 0.7 (37 faces of 16 crystals), and five elements' mean surface energies within 21% of measurement; compounds' are untested."}, "notes": ["The surface stress is rough: in our test on one face of a metal, it went from 0.8 to 1.9 N/m with the mesh and the thickness.", "The cut breaks 25.9 Mg–Ag (2.86 Å), 13.0 Ag–Ag (3.30 Å) and 13.0 Mg–Mg (3.30 Å) bonds per nm², for the two new faces together.", "The slab is bare and stoichiometric. A learned potential (PET-OMat) chose its cut and starting positions, from which r²SCAN relaxed it. A reconstruction may have been missed, and no other thickness was tried."], "values": {"surface_energy_J_per_m2": 0.95, "work_function_eV": 4.09, "tensile_surface_stress_averaged_over_directions_N_per_m": 1.0, "outer_atoms_move_out_from_slab_middle_A": {"Mg": 0.06, "Ag": -0.14}}, "structure": {"cell": {"a": 3.304}, "sites": [["Mg", "1a", 0, 0, 0], ["Ag", "1b", 0.5, 0.5, 0.5]], "relaxed_in": "r²SCAN", "starting_structure": "a measured one from the Crystallography Open Database", "slab": {"atoms": 14, "thickness_A": 16.4, "surface_cell": {"a": 3.3, "b": 4.67, "gamma": 90.0}}}, "ground_state": {"method": "r²SCAN", "program": "dft", "energy_above_hull_meV_per_atom": 0, "magnetic_order": "none"}, "run_times": {"this_property": ["The learned potential PET-OMat, first guess at the structure, which DFT may not use (2 atoms): 9 s on 4 vCPUs (AMD EPYC).", "The learned potential PET-OMat, screening and relaxations of candidate slabs, 3 runs (at most 112 atoms): from 17 s (1 face) to 36 s (7 faces) on 16 vCPUs, summing to 73 s.", "r²SCAN relaxation in a fixed cell, 5 runs (cell with vacuum): from 10 s (10 atoms, 121 k-points, 4 steps) to 33 s (32 atoms, 40 k-points, 4 steps) on 16 vCPUs (AMD EPYC), summing to 86 s.", "r²SCAN single point, 3 runs (cell with vacuum): from 15 s (14 atoms, 204 k-points) to 27 s (32 atoms, 84 k-points) on 16 vCPUs (AMD EPYC), summing to 67 s.", "r²SCAN single point, 7 runs: from 10 s (2 atoms, 5,780 k-points) to 49 s (4 atoms, 2,856 k-points) on 4 vCPUs (AMD EPYC), summing to 2.9 min.", "Together these used 73 vCPU-minutes.", "These runs were for 5 cuts of its faces together."]}}